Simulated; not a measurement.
{"title": "Selective deposition: HfCl₄ [hafnium tetrachloride] on a layer of the inhibitor Hacac [acetylacetone (enol)] on bare Cu(111)", "layer": {"each_molecule_binds_by": "Hacac → C₅H₇O₂* + ½ H₂", "molecules_in_the_full_cell": 4, "molecules_per_nm2": 2.7, "note": "The layer is taken as given here, whether or not it would form and last at a process's temperature."}, "notation": "A star marks what is bound to the surface, and an inhibitor's group is written as its formula in square brackets.", "series": [{"series": "Selective deposition: HfCl₄ [hafnium tetrachloride] on a layer of Hacac [acetylacetone (enol)] on each surface", "what_changes": "the surface"}, {"series": "Selective deposition: each precursor on a layer of Hacac [acetylacetone (enol)] on bare Cu(111)", "what_changes": "the precursor"}, {"series": "Selective deposition: HfCl₄ [hafnium tetrachloride] on a layer of each inhibitor on bare Cu(111)", "what_changes": "the inhibitor"}], "method": {"slab": "The slab was cut from the bulk crystal, with 4 atomic layers. The lowest 2 are held at the bulk's places. Its pattern was then repeated in a wider cell. Learned potentials proposed the layer's packing. For this record DFT relaxed all but the 54 held atoms of the slab's 164 (Cu₁₀₈C₂₀H₂₈O₈), in a periodic cell of 13.08 by 13.08 Å at 120° (1.48 nm²) that is 27.5 Å high. Those atoms and that height are the full layer's.", "dft": "Plane-wave PAW DFT, with a cutoff of 540 eV (around which the plane waves fade out), a 2×2 mesh of k-points shifted from Γ by 0.5 and 0.5 of a step, Gaussian smearing of 0.2 eV and a dipole correction. Each gas is one molecule in a box, at the same cutoff. Structures were converged on r²SCAN+rVV10's own forces, to 0.05 eV/Å, or at worst 0.1, unless a doubt says otherwise, by our optimiser, in which a learned potential only chooses the next point. Each energy is then a single point with a search for lower electronic states, magnetic ones included. The values in optB88-vdW and rev-vdW-DF2 are such single points on r²SCAN+rVV10's structures, and not those methods' own minima or saddles.", "search": "The structures were proposed by the potential PET-MAD (PET-MAD-S 1.6, learned from r²SCAN without spin), with D3(BJ) added. For binding, the whole precursor was dropped on the layer from up to 32 starts, and the lowest were briefly annealed with the layer. A reaction's own start counts as bound too, unless the potential's way in to it has a hump that would hinder it. A lower start behind such a hump is noted, or listed as a reaction if it binds by over 1.8 eV. Each search's energies count from the lowest, in DFT, of a few forms of the layer alone, among them any lower one that it had itself made. These reactions were searched, unless a note says otherwise: the sort that is fastest on the clean face and up to two others, at the roomiest places that the layer leaves, and the likeliest of a few sorts of attack on the inhibitor. For each, the precursor was lowered into the layer from up to 32 starts, held with its bonds half made, and annealed. The lowest structures were climbed to saddles, or scanned along those bonds. Where the top was low, the precursor was also drawn back out by stages, to look for a higher point on its way in. DFT then converged the best path's top and its products, but didn't follow the path between them. A saddle has a negative curvature in DFT along the reacting bonds, and may have soft unstable motions besides. Where none was reached, the top is a structure that springs held, without the springs' energy, which can lie above or below the true saddle. Where the way in has a top too, the values are for the one whose free energy at 500 K is estimated to be higher, and each rate takes whichever is higher by its own method and temperature. A second learned potential also annealed some of the best structures, and its structure is used where DFT found that clearly lower. A lower pose or path, or another reaction altogether, may exist.", "states": "All of these are r²SCAN+rVV10's, unless a key names another method. An atom's number is its place in the cell, and a bonded neighbour is any atom within about 1.3 times the sum of the covalent radii, which at a saddle can be a mere contact. Energies count from the surface before the step, with any arriving gas far away. The dipole is the whole cell's, and is positive where its positive end is on top. The room above a site is the mean distance to the inhibitors' nearest heavy atom from points 1.5, 3 and 4.5 Å above it, each counted up to 6 Å. Positions are those of the precursor and the atoms that hold it, with the vacuum along +z.", "rates": "Rates are by transition-state theory, from each named method's energies on r²SCAN+rVV10's structures, with a value for each temperature. The spread is the range of the methods' logarithms. rev-vdW-DF2 and optB88-vdW are close kin, so their agreement shows little. Gases are ideal, with their translation, rigid rotation, symmetry number and spin. Vibrations from the clean face are r²SCAN+rVV10's harmonic ones for the same sort of state without the inhibitor, so they leave out any entropy that crowding takes. Estimated vibrations come from a rule of ours, which turns a gas's rigid motions into soft vibrations and is fitted to calculated ones, so their prefactors are only typical ones. On 919 calculated states, most of them outside that fit, it misses the free energy's thermal part by 12% on average (about 13-fold in a rate at 280 °C), and by far more with bulky ligands, so it's shifted to match a like calculated state where there is one. Every site is taken to cover 0.2 nm², to match the calculated one, to ignore its neighbours and to trap each molecule that strikes it while it's empty. Desorption follows from that by detailed balance. “At once” marks a constant over kT/h, about 10¹³ s⁻¹, where this theory fails and no spread is given. A reaction's rate is how fast an unreacted site is converted for good, if that were its only reaction. A product can fall back until its by-product leaves, or until a further step uses it up, which is assumed to take a second. Only the time that a site spends unreacted is counted, so a rate can exceed that step's. The rate includes the wait for a molecule, so it can't exceed the collisions, and methods that all reach that limit may still differ on the barrier. Tunnelling, other conformers and a weakly bound molecule's free gliding are left out, so the spread isn't the whole error. These are single steps on an ideal face, and not rates of growth."}, "known_errors": ["This method's transition states missed our check against measurements: r²SCAN+rVV10 put 18 of 19, mostly of small molecules on silicon and metals, lower against the gas than experiments do, and was off by 0.38 eV on average (76% of their mean size, or 3.7 decades in a rate at 250 °C), and rev-vdW-DF2 by 0.30 eV (59%). A second check judged r²SCAN+rVV10's mean errors by pass marks that we fixed beforehand. Its measurements are mostly of small molecules, and its desorptions mostly of weakly bound ones, near 200 K. The 55 free-energy barriers to desorption from metals were 22% off, mostly too high, which passes, but is no better than guessing one value for all (rev-vdW-DF2 was 30% off, mostly too low, and misses). Without Au and Ag r²SCAN+rVV10's error is 32%, which would miss. The 31 on bare oxides and graphite were 18% off, which passes (rev-vdW-DF2 was 29% off, and misses). The 20 prefactors of desorption were 1.5 decades off, mostly too high, which only just passes, but is no better than guessing one value for all. The 16 free-energy barriers to a first reaction on metals were 26% off, mostly too low, which misses (rev-vdW-DF2 was 26% off, mostly too low, and misses). The 14 free-energy barriers to a layer's decomposition on metals were 51% off, mostly too high, which misses, and is no better than guessing one value for all (rev-vdW-DF2 was 50% off, and misses). The worst was four times too high, in a perfect layer that left its fragments no free site, and 3 more layers gave no value. The 10 chances that a precursor reacts at a collision were 4.2 decades off, too high in 8, which misses, and is no better than guessing one value for all (rev-vdW-DF2 was 4.0 decades off, too high in 8, and misses). About half of those references are our estimates from the dose that saturates a face, whereas the calculation is for its best site. The 12 chances that H₂ or CH₄ reacts at a collision with a metal were 1.6 decades off, too high in 12, which passes (rev-vdW-DF2 was 1.0 decades off, too high in 10, and passes). The 43 full layers' densities were 27% off, which misses. On metals the outcome was right for 42 of 43 molecules that react on heating, and 18 of 27 that leave whole, which misses. Another 5 of its slowest cases hadn't ended. No rate was checked for a precursor of Mo, Ru or Hf, on a native oxide, or for any precursor on a layer.", "The layer is one packing in a small periodic cell, on an ideal slab, and a missing molecule repeats in every cell. A real layer has a range of gaps, and boundaries and dirt, and can spread aside to make room. A co-reactant can also change it, as by hydrolysing a silane's remaining ligands. So these numbers don't say whether a real film grows. No barrier in a layer has been checked against a measurement.", "Forty cases on layers were searched again, from another seed and with twice the effort. In r²SCAN+rVV10, 76 bound states moved by 0.06 eV on average (5% of the binding), and three were lower by 0.2 to 0.9 eV. 126 reactions' tops moved by 0.15 eV (13% of their mean distance from the gas's level): 12 were lower by 0.2 to 1.3 eV, and 14 higher by 0.2 to 1.0. So the fastest rate at 250 °C moved over a hundredfold on 17 of 75 faces. Both searches share their potentials and their rules for sites, and can miss the same path.", "Outside the rates, energies are electronic ones, extrapolated to no smearing, with no zero-point, thermal or entropy terms and no spin–orbit coupling. They hold for this slab and coverage, and the slab's size wasn't varied for this case.", "These are calculated steps on ideal slabs, and no forecast of whether or where a film grows, even where the methods agree. A rule that we built on such steps called 22 of 50 published cases of selective deposition rightly (44%), where always saying “no selectivity” gets 25."], "on_the_full_layer": {"the_layer_alone": {"room_above_the_roomiest_site_Å": 2.5, "work_function_eV": 3.07, "dipole_e_Å": 1.56}, "binding": {"doubts": ["Some of these results are doubtful; see the notes after them."], "value": {"quantity": "adsorption energy of the whole precursor, which is negative where it binds", "eV": {"r²SCAN+rVV10": -2.15, "optB88-vdW": -1.86, "rev-vdW-DF2": -1.73}, "agreement": "The slab's 3 methods with dispersion agree on the sign, and span 0.42 eV, or 20% of r²SCAN+rVV10's value."}, "held_by": "bonding of its Hf to an inhibitor's O, bonding of its Cl to the face's Cu and bonding of its Hf to the face's Cu", "shortest_distances_Å": {"its Cl to the face's Cu": 2.37, "its Hf to an inhibitor's O": 2.07}, "height_of_its_Hf_above_the_undisturbed_layer's_highest_heavy_atom_Å": -0.9, "bader_charge_of_the_bound_molecule_e": -0.14, "notes_on_the_results": {"doubts": ["The search moved inhibitors by up to 4.3 Å across the face, and the energies include that. No barrier to those moves was calculated, so the layer may block more than this shows."]}}, "reactions": [{"sort": "scission of its Hf–Cl bond", "equation": "HfCl₄ → HfCl₃* + Cl*"}], "not_searched": ["No further reaction was searched, since in the learned potential the precursor reacts freely with the face itself."], "rates": {"celsius": [150, 250, 350], "gas_pressure_Pa": 10, "log10_collisions_with_a_site_per_second": [4.2, 4.1, 4.1], "the_whole_molecule": {"vibrations": "estimated", "entropy_of_adsorption_J_per_mol_K_at_250_C_and_1_bar": -171, "desorption": {"log10_prefactor_per_second_at_250_C": 16.8, "arrhenius_activation_energy_eV_at_250_C": {"r²SCAN+rVV10": 2.09, "rev-vdW-DF2": 1.67, "optB88-vdW": 1.79}, "log10_rate_constant_per_second": {"r²SCAN+rVV10": [-8.1, -3.3, -0.1], "rev-vdW-DF2": [-3.1, 0.7, 3.3], "optB88-vdW": [-4.5, -0.4, 2.3], "spread": [5.0, 4.0, 3.4]}}, "log10_share_of_sites_taken_if_it_did_not_react": {"r²SCAN+rVV10": [0.0, 0.0, 0.0], "rev-vdW-DF2": [0.0, 0.0, -0.1], "optB88-vdW": [0.0, 0.0, 0.0], "spread": [0.0, 0.0, 0.1]}}, "reactions": [{"equation": "HfCl₄ → HfCl₃* + Cl*"}]}}, "on_the_layer_with_one_molecule_missing": {"the_layer_alone": {"room_above_the_roomiest_site_Å": 4.1, "work_function_eV": 3.22, "dipole_e_Å": 1.43}, "binding": {"origin": "It was proposed on the full layer, and DFT began from that layer's structures less the missing molecule, since the search here had found nothing as low.", "doubts": ["Some of these results are doubtful; see the notes after them."], "value": {"quantity": "adsorption energy of the whole precursor, which is negative where it binds", "eV": {"r²SCAN+rVV10": -2.3, "optB88-vdW": -2.0, "rev-vdW-DF2": -1.89}, "agreement": "The slab's 3 methods with dispersion agree on the sign, and span 0.41 eV, or 18% of r²SCAN+rVV10's value."}, "held_by": "bonding of its Hf to an inhibitor's O, bonding of its Cl to the face's Cu and bonding of its Hf to the face's Cu", "shortest_distances_Å": {"its Cl to the face's Cu": 2.37, "its Hf to an inhibitor's O": 2.08}, "height_of_its_Hf_above_the_undisturbed_layer's_highest_heavy_atom_Å": -0.8, "bader_charge_of_the_bound_molecule_e": -0.12, "notes": ["optB88-vdW's values are less sure, since the program warned of the bound precursor (density in vacuum).", "rev-vdW-DF2's values are less sure, since the program warned of the bound precursor (density in vacuum)."], "notes_on_the_results": {"doubts": ["The search moved inhibitors by up to 4.4 Å across the face, and the energies include that. No barrier to those moves was calculated, so the layer may block more than this shows.", "The program warned of the electronic state or energy of the bound precursor (density in vacuum)."]}}, "reactions": [{"sort": "scission of its Hf–Cl bond", "equation": "HfCl₄ → HfCl₃* + Cl*", "outcome": "DFT converged a saddle, which in the learned potential leads from the whole precursor to the products. On the way in between the inhibitors, the potential found no hump that lay above both its own top of the reaction and a level 1.1 eV under the gas.", "values": [{"quantity": "energy of the saddle, from the layer and the gas apart", "eV": {"r²SCAN+rVV10": -1.34, "optB88-vdW": -1.0, "rev-vdW-DF2": -0.83}, "agreement": "The slab's 3 methods with dispersion agree on the sign, and span 0.51 eV, or 38% of r²SCAN+rVV10's value."}, {"quantity": "barrier, from the bound precursor to the saddle", "eV": {"r²SCAN+rVV10": 0.96, "optB88-vdW": 1.0, "rev-vdW-DF2": 1.06}, "agreement": "The slab's 3 methods with dispersion span 0.10 eV, or 10% of r²SCAN+rVV10's value."}, {"quantity": "that top less the same reaction's on the clean face, each from its own reactants apart, in its own cell and at its own best site, which needn't be the same one", "eV": {"r²SCAN+rVV10": -0.23, "optB88-vdW": -0.29, "rev-vdW-DF2": -0.19}, "agreement": "The slab's 3 methods with dispersion agree on the sign, and span 0.10 eV, or 43% of r²SCAN+rVV10's value."}, {"quantity": "reaction energy with all the products on the surface, from the layer and the gas apart", "eV": {"r²SCAN+rVV10": -1.47, "optB88-vdW": -1.07, "rev-vdW-DF2": -0.92}, "agreement": "The slab's 3 methods with dispersion agree on the sign, and span 0.55 eV, or 37% of r²SCAN+rVV10's value."}], "states": [{"state": "the reaction's top", "energy_eV": -1.34, "lengths_Å": {"Hf151–Cl153": 3.02, "Cl153–Cu85": 2.4}, "height_of_its_Hf_above_the_undisturbed_layer's_highest_heavy_atom_Å": -1.2, "bonded_neighbours_Å": {"Cu85": "Cl153 2.40, 9 Cu at 2.45 to 2.60, Hf151 2.89", "Hf151": "Cl152 2.34, Cl155 2.35, Cl154 2.36, Cl153 3.02, Cu104 2.73, Cu105 2.77, Cu85 2.89", "Cl153": "Cu85 2.40, Cu87 2.51, Cu88 2.57, Hf151 3.02"}, "bader_charges_e": {"Cu85": 0.01, "Hf151": 2.2, "Cl153": -0.62}, "work_function_eV": 3.76, "dipole_e_Å": 0.99}, {"state": "the products on the surface", "energy_eV": -1.47, "lengths_Å": {"Hf151–Cl153": 5.44, "Cl153–Cu85": 3.51}, "height_of_its_Hf_above_the_undisturbed_layer's_highest_heavy_atom_Å": -1.3, "bonded_neighbours_Å": {"Cu85": "9 Cu at 2.45 to 2.58", "Hf151": "Cl155 2.34, Cl154 2.35, Cl152 2.35, Cu105 2.50, Cu106 3.04, Cu102 3.22, Cu107 3.24", "Cl153": "Cu87 2.37, Cu92 2.39, Cu88 2.41"}, "bader_charges_e": {"Cu85": 0.0, "Hf151": 2.16, "Cl153": -0.59}, "work_function_eV": 3.52, "dipole_e_Å": 1.17}], "positions_Å": {"the reaction's top": "Cu85 2.88 5.07 12.16; Cu87 2.90 2.48 12.15; Cu88 5.05 3.77 12.12; Cu104 0.75 6.29 12.10; Cu105 2.91 7.53 12.12; Hf151 2.00 6.49 14.52; Cl152 3.94 6.84 15.79; Cl153 3.48 3.87 14.15; Cl154 0.85 8.44 15.18; Cl155 0.64 4.96 15.68"}}], "not_searched": ["No further reaction was searched, since in the learned potential the precursor reacts freely with the face itself."], "rates": {"celsius": [150, 250, 350], "gas_pressure_Pa": 10, "log10_collisions_with_a_site_per_second": [4.2, 4.1, 4.1], "the_whole_molecule": {"vibrations": "estimated", "entropy_of_adsorption_J_per_mol_K_at_250_C_and_1_bar": -171, "desorption": {"log10_prefactor_per_second_at_250_C": 16.8, "arrhenius_activation_energy_eV_at_250_C": {"r²SCAN+rVV10": 2.24, "rev-vdW-DF2": 1.83, "optB88-vdW": 1.94}, "log10_rate_constant_per_second": {"r²SCAN+rVV10": [-9.8, -4.7, -1.3], "rev-vdW-DF2": [-5.0, -0.8, 2.0], "optB88-vdW": [-6.2, -1.8, 1.2], "spread": [4.8, 3.9, 3.3]}}, "log10_share_of_sites_taken_if_it_did_not_react": {"r²SCAN+rVV10": [0.0, 0.0, 0.0], "rev-vdW-DF2": [0.0, 0.0, 0.0], "optB88-vdW": [0.0, 0.0, 0.0], "spread": [0.0, 0.0, 0.0]}}, "reactions": [{"equation": "HfCl₄ → HfCl₃* + Cl*", "note": "By r²SCAN+rVV10 at 150 °C its product mostly falls back, so its rate rests on the assumed further step, and would be higher if that is quicker, as when its parts move apart on the metal or one of them desorbs.", "vibrations": "from the clean face and estimated", "over_its_transition_state_from_the_bound_molecule": {"log10_prefactor_per_second_at_250_C": 13.1, "arrhenius_activation_energy_eV_at_250_C": {"r²SCAN+rVV10": 1.0, "rev-vdW-DF2": 1.11, "optB88-vdW": 1.05}, "log10_rate_constant_per_second": {"r²SCAN+rVV10": [1.2, 3.4, 5.0], "rev-vdW-DF2": [-0.1, 2.4, 4.2], "optB88-vdW": [0.6, 3.0, 4.6], "spread": [1.3, 1.0, 0.8]}}, "log10_reverse_rate_constant_per_second": {"r²SCAN+rVV10": [10.7, 11.0, 11.2], "rev-vdW-DF2": [11.2, 11.4, 11.5], "optB88-vdW": [11.4, 11.6, 11.7], "spread": [0.7, 0.6, 0.5]}, "log10_rate_of_first_reaching_its_product_per_site_per_second": {"r²SCAN+rVV10": [1.2, 3.4, 4.0], "rev-vdW-DF2": [-0.1, 2.4, 3.8], "optB88-vdW": [0.6, 3.0, 4.0], "spread": [1.3, 1.0, 0.2]}, "log10_rate_per_site_per_second": {"r²SCAN+rVV10": [-9.5, -7.5, -6.2], "rev-vdW-DF2": [-11.2, -8.9, -7.4], "optB88-vdW": [-10.8, -8.5, -7.0], "spread": [1.7, 1.4, 1.2]}}]}}, "run_times": ["annealing of the layer with the learned potential PET-MAD and D3(BJ), 2 runs (150 to 164 atoms): 570 to 746 s each on 16 vCPUs (AMD EPYC).", "search for the precursor's poses on the layer with the learned potential PET-MAD and D3(BJ), 2 runs (155 to 169 atoms): 1,065 to 1,204 s each on 16 vCPUs (AMD EPYC).", "search for the precursor's reaction in the layer with the learned potential PET-MAD and D3(BJ), 2 runs (155 to 169 atoms): 3,578 to 7,011 s each on 16 vCPUs (AMD EPYC).", "r²SCAN+rVV10 relaxation of a molecule in the DFT code, with the learned potential PET-MAD choosing the steps (5 atoms): 19 s on 8 vCPUs (AMD EPYC).", "r²SCAN+rVV10 single point of a molecule in the DFT code, with a search for lower electronic states (5 atoms): 35 s on 8 vCPUs (AMD EPYC).", "r²SCAN+rVV10 relaxation, with the learned potential PET-MAD choosing the steps, 15 runs (150 to 169 atoms): 105 to 1,556 s each on 16 vCPUs (AMD EPYC, Intel Xeon).", "anneals by molecular dynamics, and relaxations with a learned potential, and not DFT, 7 runs (155 to 169 atoms): 104 to 217 s each on one shared H100.", "r²SCAN+rVV10 single point, with a search for lower electronic states, 9 runs (150 to 169 atoms): 1,096 to 2,895 s each on 16 vCPUs (AMD EPYC, Intel Xeon).", "r²SCAN+rVV10 search for a saddle in the DFT code, with the learned potential PET-MAD choosing the steps, 4 runs (155 to 169 atoms): 510 to 1,955 s each on 16 vCPUs (AMD EPYC, Intel Xeon).", "rev-vdW-DF2 single point, with a search for lower electronic states, 9 runs (150 to 169 atoms): 411 to 1,306 s each on 16 vCPUs (AMD EPYC, Intel Xeon).", "optB88-vdW single point, with a search for lower electronic states, 9 runs (150 to 169 atoms): 563 to 1,391 s each on 16 vCPUs (AMD EPYC, Intel Xeon).", "rev-vdW-DF2 single point of a molecule in the DFT code, with a search for lower electronic states (5 atoms): 25 s on 8 vCPUs (AMD EPYC).", "optB88-vdW single point of a molecule in the DFT code, with a search for lower electronic states (5 atoms): 25 s on 8 vCPUs (AMD EPYC)."]}